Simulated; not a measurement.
{"formula": "Cs2HgCl4", "space_group": "Pnma", "property": "the elastic constants, and the bulk, shear and Young's moduli, in a hybrid", "method": {"name": "small strains in a hybrid, starting from the crystal as relaxed in r²SCAN0", "program": "dft", "run_in": "r²SCAN0", "as_run": ["The DFT code strained the relaxed crystal in r²SCAN0. Its stresses are corrected for a coarse k-mesh by runs of r²SCAN."], "by_quantity": ["elastic constant C₁₁, elastic constant C₁₂, elastic constant C₁₃, elastic constant C₃₃, elastic constant C₄₄, elastic constant C₆₆: r²SCAN0; from a calculation that gave no moduli"], "in_general": "The crystal is strained slightly along each independent direction, in the hybrid that relaxed it and its own magnetic order. Each cell's atoms are relaxed on a coarse k-mesh, and r²SCAN's change of stress on a fine one corrects for that, except in a magnetic or correlated insulator, or where a strain nearly closes r²SCAN's gap. The moduli are Hill's means at 0 K. The DFT code relaxes the crystal and each strained cell's atoms, and gives the stresses. Our own scripts combine them and fit the constants."}, "notes": ["The DFT code strained the relaxed crystal in r²SCAN0. Its stresses are corrected for a coarse k-mesh by runs of r²SCAN."], "structure": {"cell": {"a": 9.9, "b": 7.54, "c": 13.727}, "sites": [["Cs", "4c", 0.0166, 0.25, 0.1798], ["Cs", "4c", 0.3851, 0.25, 0.9275], ["Hg", "4c", 0.2889, 0.25, 0.5739], ["Cl", "4c", 0.0353, 0.25, 0.9188], ["Cl", "4c", 0.181, 0.25, 0.4069], ["Cl", "8d", 0.1754, 0.5108, 0.6507]], "relaxed_in": "r²SCAN0", "starting_structure": "a calculated one from the Materials Project"}, "values": {"bulk_modulus_in_GPa": null, "shear_modulus_in_GPa": null, "Young's_modulus_in_GPa": null}, "notes_on_the_results": {"notes": ["Elastic constants in GPa (atoms relaxed under strains of about 1%, x along a and y in the plane of a and b): C₁₁ = 32.4, C₁₂ = 7.6, C₁₃ = 6.6, C₂₂ = 17.4, C₂₃ = 5.7, C₃₃ = 11.6, C₄₄ = −0.5, C₅₅ = 4.6, C₆₆ = 2.0.", "No moduli are given, since the strain ε₄ costs too little to tell whether the crystal is mechanically stable."]}, "run_times": {"this_calculation": ["r²SCAN relaxation in a fixed cell for the elastic constants, 7 runs (28 atoms, 24 k-points): from 28 s to 1.9 min (both of those: 5 steps) on 16 vCPUs, summing to 5.7 min.", "r²SCAN0 relaxation in a fixed cell for the elastic constants, 6 runs (28 atoms, 2 k-points): from 22 s (3 steps) to 86 s (5 steps) on 16 vCPUs, summing to 3.6 min.", "r²SCAN single point for the elastic constants, 6 runs (28 atoms, 2 k-points): 15 to 16 s each on 4 vCPUs (Intel Xeon), summing to 91 s.", "r²SCAN single point for the elastic constants, 6 runs (28 atoms, 24 k-points): 11 to 41 s each on 16 vCPUs, summing to 2.7 min.", "Together these used 3.3 vCPU-hours."]}}